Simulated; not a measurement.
{"film": "amorphous Ga–Zn oxide (Ga:Zn = 1:2)", "defect": "an added water molecule", "series": "Water molecules in amorphous Ga–Zn oxide (Ga:Zn = 1:2), from site to site", "method": "Plane-wave PAW DFT in our DFT code, at the one k-point (¼, ¼, ¼) and at the film's own fixed lattice. r²SCAN found the structures, with the middle of a smooth cutoff at 330 eV in the searches and then at 540 eV. HSE06, DD-PBE0 and HISS are single points at those structures, at 510 eV. DD-PBE0 has 1/ε∞ = 0.302 of exact exchange, by the film's calculated ε∞, and HISS is a double range-separated hybrid. An even number of electrons was relaxed without spin, and then tested for a lower magnetic state in r²SCAN, but not in the hybrids. \"HSE06, relaxed\" is no single point, but has each structure converged again in HSE06. At each charge DFT relaxed starting structures about the site. Where a first round of those gave a form of the wanted sort, with an even number of electrons, a learned potential proposed more. The lowest form of that sort was taken, which needn't be the lowest in the cell. Where hops were searched, it then settled, step by step, into any lower minimum that it reaches with its charge kept, either over less than 0.2 eV or, if that minimum is no hop away, by a way no higher than its lowest hop. The film wasn't annealed about it. Only the neutral molecule was searched, whole or split into two hydroxyls. For those, each H in turn was also tried on every O within 6 Å of the chosen one, so they needn't be neighbours. The first starts lay within about 3.5 Å of the chosen O, and were followed wherever they relaxed to. No dispersion correction was added, which would lower a molecule's energy in the film. Its turning and rattling are treated as harmonic vibrations, which is crude in a wide void. A formation energy counts from the free molecule at rest. The edges are from a 2×2×2 mesh through Γ. Electrons that spread over more than a quarter of the atoms are the band's, and give no value. Atoms' charges and spins, lengths and harmonic wavenumbers are r²SCAN's, the last with all but the defect's own atoms held. A free energy adds the ideal gases, those atoms' modes and an O₂'s spin states, less the chosen O's three modes for each O of the film that those atoms include or replace, and no other change in the film's vibrations or edges. To see whether the glass itself had relaxed, each of r²SCAN's forms was undone and relaxed, which can miss a gain. A form one hop away wasn't, and may include one. It's the end of a hop that was recorded, and others may end lower. In, Ga and Zn count as bonded to O, F or N within 2.65, 2.35 and 2.5 Å, and to Cl within 0.35 more. Two anions are bonded within 2.1 Å, or 2.3 with Cl. A metal's count of O leaves out an added O₂. Its bond to O is broken or made if it passes that length by 0.15 Å on both sides. Coordinates are in Å from the middle of the defect's anions, or from the O that has most of a lone hole, as are a form's distances to the chosen site and to other forms. The film's change leaves out any atom that is added or taken out, with its bonds.", "film's_making": "The film is modelled by 7 cubic, periodic and stoichiometric cells of 156 atoms, with no surface and no hydrogen of their own. A learned potential cooled each from a melt, at 30 K/ps from 1,900 to 700 K, at no pressure. Most compositions were cooled more slowly, but those like this one then tend to crystallise. 1 more of this film's cells was dropped for beginning to crystallise. r²SCAN relaxed the cells to zero pressure, though a cube keeps a shear stress of about 1 GPa, and aged them: it put a vacancy (neutral, and +2) or a proton at each O, or a hydride beside each metal atom, relaxed, undid that and relaxed again, and kept any form that was over 0.04 eV lower with no O–O or metal–metal bond. A wider search can still find lower ones. A sputtered or ALD film isn't made so, and its structure may differ.", "known_errors": "At 30 sites of ten such defects in three compositions, r²SCAN's search was repeated with up to twice the starts and other random shakes. Of their 55 forms, 51 kept their energy within 0.05 eV. The other four differed by 0.3 to 0.5 eV (20 to 35% of r²SCAN's mean gap), two each way, so a search can miss a lower form. In cells four times as large, relaxed again in r²SCAN at the lower cutoff and with no new search, 55 formation energies moved by 0.13 eV, and 39 levels by 0.12 (root mean squares; both about 9% of that gap). Those of charged added O, of two holes and of two trapped electrons moved by up to 0.5. At the same structures, 16 r²SCAN levels differed in VASP by 0.04 eV, and 47 formation energies by 0.08 (root mean squares; 3 and 6% of that gap).", "lab_check": "No energy or level of this defect in an amorphous film was compared with a measurement, so those and their trends with composition are unchecked. In crystals, the enthalpies of making Zn(OH)₂, GaOOH and In(OH)₃ from their metals' oxides and water vapour were compared with measured ones, at 298 K and with r²SCAN's harmonic modes. HSE06's were 20% off (0.14 eV for each H₂O; a root mean square), within our bar of 0.2 eV, DD-PBE0's 19%, HISS's 18% and r²SCAN's 6%. HSE06's changes between metals were off by 97% of the measured changes (0.2 eV), which misses our bar of 50%, mostly as it binds GaOOH's water too weakly. The other hybrids' were about as far off, and r²SCAN's by 25%.", "cell": {"atoms": "Ga24 Zn48 O84", "side_Å": 12.67, "film's_density_g/cm³": 5.14}, "site": "cell 5, site 115, an O that was chosen beside its cell's widest void", "cell's_gap_eV": {"r²SCAN": 1.56, "HSE06": 2.77, "DD-PBE0": 3.98, "HISS": 3.66, "HSE06, relaxed": 2.79}, "charges": [{"charge": "0", "starting_structures": "169", "it_is": "two hydroxyls", "its_anions": [{"atom": "O", "its_metals_(and_how_many_O_each_has)": "Ga at 1.92 Å (4 O), Zn at 2.00 Å (4 O), Zn at 2.19 Å (4 O)", "Bader_charge_e": -1.29}, {"atom": "O", "its_metals_(and_how_many_O_each_has)": "Ga at 1.86 Å (4 O), Zn at 1.95 Å (4 O)", "Bader_charge_e": -1.31}], "hydrogen": [{"nearest_O_Å": 0.991, "next_O_Å": 1.61, "between_those_O_Å": 2.59, "nearest_O's_metals": "Ga at 1.86 Å (4 O), Zn at 1.95 Å (4 O)", "other_H_Å": 4.238, "Bader_charge_e": 0.64}, {"nearest_O_Å": 0.985, "next_O_Å": 1.99, "between_those_O_Å": 2.93, "nearest_O's_metals": "Ga at 1.92 Å (4 O), Zn at 2.00 Å (4 O), Zn at 2.19 Å (4 O)", "other_H_Å": 4.238, "Bader_charge_e": 0.63}], "from_the_chosen_site_Å": 2.59, "film's_change": {"furthest_move": "Ga by 1.20 Å", "move_over_0.5_Å": "1 Ga and 1 Zn", "bonds_broken": "1 Ga–O"}, "its_own_atoms'_wavenumbers_cm⁻¹": [3387, 3149, 1188, 1033, 865, 824, 562, 494, 433, 386, 285, 175], "formation_energy_eV": {"r²SCAN": -1.33, "HSE06": -1.09, "DD-PBE0": -1.11, "HISS": -1.19, "HSE06, relaxed": -1.09}, "to_add_for_a_free_energy_eV": {"against": "0.01 bar of H₂O", "100 °C": 0.86}, "lowest_form_of_the_other_sort": {"it_is": "a whole molecule", "its_anions": [{"atom": "O", "its_metals_(and_how_many_O_each_has)": "Zn at 2.04 Å (4 O)", "Bader_charge_e": -1.25}], "hydrogen": [{"nearest_O_Å": 0.994, "next_O_Å": 1.67, "between_those_O_Å": 2.61, "nearest_O's_metals": "Zn at 2.04 Å (4 O)", "other_H_Å": 1.529, "Bader_charge_e": 0.64}, {"nearest_O_Å": 0.983, "next_O_Å": 1.8, "between_those_O_Å": 2.71, "nearest_O's_metals": "Zn at 2.04 Å (4 O)", "other_H_Å": 1.529, "Bader_charge_e": 0.62}], "from_the_chosen_site_Å": 2.97, "film's_change": {"furthest_move": "Zn by 0.30 Å"}, "atoms_within_3.5_Å_xyz": "O 0.00 0.00 0.00; H -0.93 -0.16 -0.26; H 0.44 0.08 -0.89; Zn 0.48 -1.57 1.20; O 0.52 0.16 -2.55; O -2.17 -0.77 -1.41; O -0.18 -0.76 2.85; O -0.39 2.29 1.97; Zn 0.76 0.83 2.92; O 2.26 1.36 1.68; O -0.77 -2.93 0.76; Ga -1.21 -0.40 -2.94; O 2.38 -1.86 1.41; Ga 1.29 2.83 1.30; Zn -2.03 -2.75 -0.58", "its_own_atoms'_wavenumbers_cm⁻¹": [3399, 3168, 1696, 904, 854, 605, 384, 213, 186], "formation_energy_eV": {"r²SCAN": -1.11, "HSE06": -0.84, "DD-PBE0": -0.87, "HISS": -0.92, "HSE06, relaxed": -0.84}, "to_add_for_a_free_energy_eV": {"against": "0.01 bar of H₂O", "100 °C": 0.85}}}], "two_hydroxyls_over_the_whole_molecule_eV": {"r²SCAN": -0.22, "HSE06": -0.24, "DD-PBE0": -0.24, "HISS": -0.27, "HSE06, relaxed": -0.24}, "note_on_the_runs": "A run of rough relaxations has up to four, with the time of all and the steps of the longest.", "run_times": ["rough r²SCAN relaxations of a search, in our DFT code, 47 runs (156 to 159 atoms): 55 to 1,522 s each on 4 vCPUs (AMD EPYC, Intel Xeon).", "relaxations with a learned potential, and not DFT (159 atoms): 5 s on one shared H100.", "r²SCAN relaxation and single point, in our DFT code, 3 runs (156 to 159 atoms): 117 to 545 s each on 8 vCPUs (AMD EPYC, Intel Xeon).", "single points in HSE06, DD-PBE0, HISS, with the search for lower states, in our DFT code, 3 runs (156 to 159 atoms): 37 to 47 s each on one H100.", "HSE06 relaxation and single point, in our DFT code, 3 runs (156 to 159 atoms): 21 to 24 s each on one H100.", "r²SCAN force constants by finite differences, in our DFT code, 3 runs (156 to 159 atoms): 205 to 727 s each on 8 vCPUs (AMD EPYC).", "the molecule H₂O in each method, with its modes, in our DFT code (3 atoms): 394 s on 8 vCPUs (Intel Xeon).", "single points in r²SCAN, HSE06, DD-PBE0, HISS, with the search for lower states, in our DFT code (156 atoms): 116 s on one H100.", "single points in HSE06, with the search for lower states, in our DFT code (156 atoms): 42 s on one H100."]}